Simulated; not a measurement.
{"formula": "Sc11Pd4Au9", "space_group": "Cmmm", "property": "Mössbauer parameters", "of": {"nucleus": "197Au"}, "method": {"name": "r²SCAN", "program": "dft", "known_error": "Those of linear gold(I) were 11 to 38% too small, and those of square-planar gold(III) up to 1.9 mm/s off, most of all where the measured one is near zero."}, "notes": ["Spin–orbit coupling is left out, which can move the gradients at and beside Au. In our tests it moved some heavy elements' by next to nothing, and Bi's in Bi₂Se₃ by over half.", "The line was fitted to shifts from −1.47 to +2.45 mm/s, so one outside that range may be further off."], "caution": "Some of these results are doubtful; see the notes after them.", "structure": {"cell": {"a": 13.601, "b": 20.026, "c": 3.308}, "sites": [["Sc", "2a", 0, 0, 0], ["Sc", "4g", 0.2616, 0, 0], ["Sc", "4i", 0, 0.1736, 0], ["Sc", "4i", 0, 0.3675, 0], ["Sc", "8p", 0.2398, 0.1724, 0], ["Pd", "8q", 0.1552, 0.4078, 0.5], ["Au", "2c", 0.5, 0, 0.5], ["Au", "8q", 0.1092, 0.2656, 0.5], ["Au", "8q", 0.1249, 0.0811, 0.5]], "relaxed_in": "r²SCAN", "starting_structure": "a calculated one from the Alexandria database"}, "values": {"sites": {"Au1": {"isomer_shift_mm_per_s": null, "quadrupole_splitting_mm_per_s": 2.37, "Vzz_1e21_V_per_m2": 21.8, "asymmetry": 0.37, "Vzz_axis": "along c"}, "Au2": {"isomer_shift_mm_per_s": null, "quadrupole_splitting_mm_per_s": 1.39, "Vzz_1e21_V_per_m2": 12.5, "asymmetry": 0.53, "Vzz_axis": "along c"}, "Au3": {"isomer_shift_mm_per_s": null, "quadrupole_splitting_mm_per_s": null}}}, "ground_state": {"method": "r²SCAN", "program": "dft", "energy_above_hull_meV_per_atom": 23, "magnetic_order": "none"}, "notes_on_the_results": {"notes": ["The parameters are for atoms at rest. Velocities are for the γ ray of 77.3 keV. The splitting has the sign of eQVzz, for the ground level's tabulated quadrupole moment Q of +547 mb (Stone, IAEA, INDC(NDS)-0833, 2021). A site's number counts its element's sites in the structure's order.", "At Au1 the isomer shift comes out as +3.18 mm/s.", "At Au2 the isomer shift comes out as +5.30 mm/s.", "At Au2, a coarser mesh of k-points changes the quadrupole splitting by 0.09 mm/s.", "At Au3 the isomer shift comes out as +5.49 mm/s.", "At Au3 the quadrupole splitting comes out as 0.72 mm/s in size. That isn't given as a value, since a coarser mesh of k-points changes it by 0.17 mm/s.", "By Löwdin's projections in the DFT code, Au1's d orbitals hold 9.72 electrons, and dxy + dx²−y² − (dxz + dyz)/2 − dz² is −0.05, with z along the axis of Vzz; Au2's d orbitals hold 9.61 electrons, and dxy + dx²−y² − (dxz + dyz)/2 − dz² is −0.01, with z along the axis of Vzz. These counts move charge from anions to cations, so they compare only between sites with like neighbours, and to about 0.03 electron. A positive imbalance makes Vzz more positive, but uneven p orbitals, which aren't counted, often outweigh it.", "The isomer shift is against a source in Pt, from the density at the nucleus by a straight line that is fitted to the measured shifts of 12 sites. It misses those by nearly a fifth of their range, so the shift isn't given as a value."]}, "run_times": {"this_property": ["r²SCAN single point with electric field gradients (24 atoms, 480 k-points): 94 s on 16 vCPUs (Intel Xeon).", "r²SCAN single point with electric field gradients on a coarser k-mesh as a check (24 atoms, 192 k-points): 1.9 min on 4 vCPUs (Intel Xeon).", "r²SCAN single point (24 atoms, 192 k-points): 44 s on 16 vCPUs (Intel Xeon).", "Together these used 45 vCPU-minutes."]}}